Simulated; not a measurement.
{"formula": "Mg5IrPd4", "space_group": "P4/mmm", "property": "plasma frequency and Fermi velocity", "method": {"name": "r²SCAN", "program": "The DFT code and BoltzTraP2 26.3.1", "known_error": "In our tests on 28 metals, its plasma frequencies missed the measured ones by 13% in the median and were mostly too high, most of all in the magnets Fe and FeSn, at 1.7 and 2.6 times the measured."}, "notes": ["BoltzTraP2 interpolated the bands from 2189 irreducible k-points. The sums over the Fermi surface are at 300 K, without spin–orbit coupling. The plasma frequency is Drude's, unscreened. All electrons are taken to have one mean free path λ, which isn't calculated. Correlations that make electrons heavier are left out."], "structure": {"cell": {"a": 3.172, "c": 15.359}, "sites": [["Mg", "1a", 0, 0, 0], ["Mg", "2g", 0, 0, 0.2018], ["Mg", "2g", 0, 0, 0.405], ["Ir", "1d", 0.5, 0.5, 0.5], ["Pd", "2h", 0.5, 0.5, 0.1005], ["Pd", "2h", 0.5, 0.5, 0.3008]], "relaxed_in": "r²SCAN", "starting_structure": "a calculated one from the Alexandria database"}, "values": {"plasma_frequency_eV": 5.37, "rms_fermi_velocity_1e5_m_per_s": 7.94, "resistivity_times_mean_free_path_1e-16_ohm_m2": 14.6, "lowest_plasma_frequency_eV": 5.01, "highest_plasma_frequency_eV": 5.55, "resistivity_times_mean_free_path_along_best_axis_1e-16_ohm_m2": 13.0, "resistivity_times_mean_free_path_along_worst_axis_1e-16_ohm_m2": 19.5}, "ground_state": {"method": "r²SCAN", "program": "dft", "energy_above_hull_meV_per_atom": 8, "magnetic_order": "none"}, "notes_on_the_results": {"notes": ["The plasma frequency is 5.55 eV in the ab plane and 5.01 along c, with a root mean square of 5.37. On their own k-mesh, these sums have 0.27 states per eV and atom at the Fermi level.", "The resistivity times λ is 13.0 × 10⁻¹⁶ Ω m² in the ab plane and 19.5 along c, with a harmonic mean of 14.6."]}, "run_times": {"this_property": ["r²SCAN single point with band energies (10 atoms, 288 k-points, bands at 63 k-points): 16 s on 4 vCPUs (AMD EPYC).", "r²SCAN single point with band energies, 9 runs (10 atoms, 288 k-points): from 9 s (bands at 144 k-points) to 24 s (bands at 1,095 k-points) on 16 vCPUs (AMD EPYC), summing to 2.6 min.", "BoltzTraP2, band interpolation and Boltzmann transport, 5 runs (10 atoms, 10 bands): from 17 s (63 irreducible k-points) to 43 s (2,189 irreducible k-points) on 4 vCPUs (AMD EPYC), summing to 1.9 min.", "Together these used 51 vCPU-minutes."]}}